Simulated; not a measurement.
{"formula": "NaInHfCl6", "space_group": "P-31c", "property": "electric field gradients and quadrupole couplings", "method": {"name": "r²SCAN+rVV10", "program": "dft", "known_error": "In our tests on 74 crystals, 83 quadrupole couplings of various elements lay typically 10% from the measured ones, and within 25% four times in five, though small ones can be far off."}, "notes": ["The gradients are for atoms at rest. Vzz is the tensor's principal value of largest size. A coupling is the size of eQVzz/h, for the isotope's tabulated quadrupole moment Q (Stone, IAEA, INDC(NDS)-0833, 2021).", "Spin–orbit coupling is left out, which can move the gradients at and beside In and Hf. In our tests it moved some heavy elements' by next to nothing, and Bi's in Bi₂Se₃ by over half.", "The remaining notes are on the crystal's structure and ground state.", "The gap of a halide in r²SCAN+rVV10 is typically 25 to 35% too narrow, by our tests."], "values": {"sites": {"Na": {"Vzz_1e21_V_per_m2": 0.21, "asymmetry": 0.0, "isotope": "23Na", "quadrupole_coupling_size_MHz": 0.524, "highest_NQR_line_MHz": 0.262}, "In": {"Vzz_1e21_V_per_m2": 0.111, "asymmetry": 0.0, "isotope": "115In", "quadrupole_coupling_size_MHz": 2.07, "highest_NQR_line_MHz": 0.345}, "Hf": {"Vzz_1e21_V_per_m2": -1.02, "asymmetry": 0.0, "isotope": "177Hf", "quadrupole_coupling_size_MHz": 82.8, "highest_NQR_line_MHz": 17.7}, "Cl": {"Vzz_1e21_V_per_m2": 6.7, "asymmetry": 0.33, "Vzz_axis": "towards a neighbouring Hf", "isotope": "35Cl", "quadrupole_coupling_size_MHz": 13.2, "highest_NQR_line_MHz": 6.74}}}, "structure": {"cell": {"a": 6.907, "c": 12.65}, "sites": [["Na", "2c", "1/3", "2/3", 0.25], ["In", "2b", 0, 0, 0], ["Hf", "2d", "2/3", "1/3", 0.25], ["Cl", "12i", 0.0329, 0.3899, 0.6369]], "relaxed_in": "r²SCAN+rVV10", "starting_structure": "a calculated one from the Alexandria database"}, "ground_state": {"method": "r²SCAN+rVV10", "program": "dft", "energy_above_hull_meV_per_atom": 33, "magnetic_order": "none"}, "notes_on_the_results": {"notes": ["By Löwdin's projections, Cl's p orbital along the axis of Vzz holds 1.73 electrons, and the two across it 1.86 each on average. These counts move charge from anions to cations, so they compare only between sites with like neighbours, and to about 0.03 electron. In our tests an imbalance of under 0.2 electron followed the gradient poorly."]}, "run_times": {"this_property": ["r²SCAN+rVV10 single point with electric field gradients (18 atoms, 75 k-points): 46 s on 4 vCPUs (Intel Xeon).", "r²SCAN+rVV10 single point (18 atoms, 75 k-points): 62 s on 4 vCPUs (Intel Xeon).", "Together these used 7.2 vCPU-minutes."]}}